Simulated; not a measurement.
{"formula": "Rb3ZnBr6", "space_group": "Cmc2_1", "property": "plasma frequency and Fermi velocity", "method": {"name": "r²SCAN+rVV10", "program": "The DFT code and BoltzTraP2 26.3.1", "known_error": "In our tests on 28 metals, its plasma frequencies missed the measured ones by 13% in the median and were mostly too high, most of all in the magnets Fe and FeSn, at 1.7 and 2.6 times the measured."}, "notes": ["BoltzTraP2 interpolated the bands from 882 irreducible k-points. The sums over the Fermi surface are at 300 K, without spin–orbit coupling. The plasma frequency is Drude's, unscreened. All electrons are taken to have one mean free path λ, which isn't calculated. Correlations that make electrons heavier are left out."], "caution": "Some of these results are doubtful; see the notes after them.", "structure": {"cell": {"a": 14.19, "b": 18.156, "c": 6.06}, "sites": [["Rb", "4a", 0, 0.1198, 0], ["Rb", "8b", 0.1818, 0.385, 0.0399], ["Zn", "4a", 0, 0.2968, 0.5903], ["Br", "4a", 0, 0.2879, 0.1963], ["Br", "4a", 0, 0.4267, 0.6751], ["Br", "8b", 0.144, 0.2357, 0.699], ["Br", "8b", 0.1575, 0.0028, 0.2725]], "relaxed_in": "r²SCAN+rVV10", "starting_structure": "a calculated one from the Alexandria database"}, "values": {"plasma_frequency_eV": 2.03, "rms_fermi_velocity_1e5_m_per_s": 10.5, "resistivity_times_mean_free_path_1e-16_ohm_m2": 125, "lowest_plasma_frequency_eV": 0.0, "highest_plasma_frequency_eV": 3.52, "resistivity_times_mean_free_path_along_best_axis_1e-16_ohm_m2": 41.6, "resistivity_times_mean_free_path_along_worst_axis_1e-16_ohm_m2": null}, "ground_state": {"method": "r²SCAN+rVV10", "program": "dft", "energy_above_hull_meV_per_atom": 87, "magnetic_order": "none"}, "notes_on_the_results": {"notes": ["The plasma frequency is 0.01 eV in the ab plane and 3.52 along c, with a root mean square of 2.03. On their own k-mesh, these sums have 0.056 states per eV and atom at the Fermi level.", "The resistivity times λ is over 100000 × 10⁻¹⁶ Ω m² in the ab plane and 41.6 along c, with a harmonic mean of 125. A product of over 999 isn't given as a value, since it is only rough, and the k-mesh's noise can make it far too low.", "A plasma frequency under 0.2 eV may be mostly the k-mesh's noise.", "Its free electrons move almost only along one direction. Such a metal often opens a gap by a Peierls distortion, which needs a larger cell or less symmetry than the relaxation allows.", "The remaining notes are on the crystal's structure and ground state.", "In our runs, under 1% of the halogen-rich crystals that began from a measured structure were metals without moments. So the real crystal may distort, split its valences or take moments, and have a gap, though HSE06 seldom opened one in such a metal's own structure."]}, "run_times": {"this_property": ["r²SCAN+rVV10 single point with band energies, 9 runs (20 atoms, 72 k-points): from 32 s (bands at 26 k-points) to 4.2 min (bands at 882 k-points) on 16 vCPUs (Intel Xeon), summing to 17 min.", "BoltzTraP2, band interpolation and Boltzmann transport, 5 runs (20 atoms, 3 bands): from 2 s (26 irreducible k-points) to 3 s (882 irreducible k-points) on 4 vCPUs (AMD EPYC), summing to 11 s.", "Together these used 4.6 vCPU-hours."]}}